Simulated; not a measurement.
{"formula": "(C4H8N10)Cl2·2H2O", "space_group": "P-1", "property": "orbital make-up of the electronic states", "method": {"name": "r²SCAN+rVV10, with Löwdin's projections of the states", "program": "our DFT code", "known_error": "In our tests on 61 crystals, our DFT code and VASP agreed within 0.05 eV on a centre and 1 point on a share nine times in ten, but another choice of orbitals often changes a share by 10 to 60% of itself, and typically moves a centre by 0.1 eV, or by 0.3 for an early metal's d and 0.7 for a metal's p."}, "notes": ["Our DFT code projects the states on free atoms' orbitals, made orthogonal by Löwdin's method, and our own script averages over energy, so counts and shares are approximate.", "A shell's centre is the mean energy of the middle 80% of its filled states, over all its element's atoms, and its marks are the means around their 10% and 90% points. Its count includes its share of the bonds, so a formally empty shell has one too.", "Energies are from the valence-band top, and states are counted down to −12 eV. A shell may have gaps between its marks, so its centre is a mean and needn't be a level. Weight in a distant band can pull a mark far out, and the centre too.", "The shares of the highest filled and the lowest empty state are means over any states that are degenerate with them. Those within 0.3 eV can differ, since a flatter band nearby can outweigh that state.", "The rest of the states lies in shells that aren't named, such as most elements' outer s, or in no orbital, as between the atoms.", "The remaining notes are on the crystal's structure and ground state.", "In a crystal of molecules, the gap in r²SCAN+rVV10 was typically 35 to 45% narrower than by G₀W₀ in our tests."], "caution": "Some of these results are doubtful; see the notes after them.", "structure": {"cell": {"a": 5.118, "b": 7.293, "c": 8.325, "alpha": 108.86, "beta": 97.51, "gamma": 93.68}, "sites": [["C", "2i", 0.0184, 0.3233, 0.1395], ["C", "2i", 0.3216, 0.5633, 0.3098], ["H", "2i", 0.0332, 0.9114, 0.3181], ["H", "2i", 0.2016, 0.3057, 0.9209], ["H", "2i", 0.2403, 0.8885, 0.0434], ["H", "2i", 0.2702, 0.1018, 0.6801], ["H", "2i", 0.3107, 0.8252, 0.8316], ["H", "2i", 0.4225, 0.677, 0.4249], ["O", "2i", 0.1252, 0.1818, 0.707], ["N", "2i", 0.0511, 0.5596, 0.5714], ["N", "2i", 0.0923, 0.448, 0.3051], ["N", "2i", 0.1877, 0.8092, 0.915], ["N", "2i", 0.2004, 0.3685, 0.0532], ["N", "2i", 0.3874, 0.5173, 0.1585], ["Cl", "2i", 0.3981, 0.0706, 0.3018]], "relaxed_in": "r²SCAN+rVV10", "starting_structure": "a measured one from the Crystallography Open Database"}, "values": {"filled_shells": {"C 2p": {"electrons_per_atom": 2.1, "centre_eV": -6.14, "lower_mark_eV": -10.4, "upper_mark_eV": -1.5}, "H 1s": {"electrons_per_atom": 0.5, "centre_eV": -7.36, "lower_mark_eV": -10.2, "upper_mark_eV": -4.8}, "O 2p": {"electrons_per_atom": 5.0, "centre_eV": -3.75, "lower_mark_eV": -7.2, "upper_mark_eV": -1.3}, "N 2p": {"electrons_per_atom": 3.3, "centre_eV": -5.43, "lower_mark_eV": -10.0, "upper_mark_eV": -0.9}, "Cl 3p": {"electrons_per_atom": 5.7, "centre_eV": -0.87, "lower_mark_eV": -1.6, "upper_mark_eV": -0.6}}, "shares_within_0.3_eV_of_the_valence_band_top_percent": {"N 2p": 79, "C 2p": 12, "Cl 3p": 7, "O 2p": 1, "the rest": 1}, "shares_within_0.3_eV_of_the_conduction_band_bottom_percent": {"N 2p": 80, "C 2p": 16, "the rest": 3}, "shares_of_the_highest_filled_state_percent": {"N 2p": 80, "C 2p": 11, "Cl 3p": 7, "the rest": 1}, "shares_of_the_lowest_empty_state_percent": {"N 2p": 80, "C 2p": 17, "the rest": 3}}, "ground_state": {"method": "r²SCAN+rVV10", "program": "our DFT code", "energy_above_hull_meV_per_atom": 252, "magnetic_order": "none"}, "notes_on_the_results": {"notes": ["What a shell has below the lowest energy that is counted, as in the 2s bands of N, O and F, is left out, so its count can be short. That limit may run through a band here, so the marks and centres of C 2p, H 1s and N 2p may depend on it."]}, "run_times": {"this_property": ["Our DFT code, r²SCAN+rVV10 single point with density of states (30 atoms, 80 k-points, 616-point k-mesh for the density of states): 45 s on 16 vCPUs (AMD EPYC)."]}}